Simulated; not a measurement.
{"formula": "EuCoP2O7", "space_group": "P-1", "property": "relaxed structure and formation energy", "method": {"name": "r²SCAN+U (U = 2.3 eV on Co)", "program": "dft", "known_error": "On oxides and halides with a U in our tests, it missed measured formation enthalpies by 0.03 eV per atom and volumes by 1% on average. Its competing phases and elements may have used any of our builds. Put on one zero, their energies agreed within 0.13 meV per atom in nine of ten, but about one magnetic run in fifty ended in another state."}, "notes": ["A learned potential took the relaxation's first steps, and DFT finished it. No distortion of lower symmetry was looked for, except any that an order of spins or orbitals brings, so the crystal may be unstable against one.", "The hull is built from a list of measured and predicted phases of these elements, in the same method. Most of those were relaxed by a learned potential and then loosely by DFT, which in a few left the potential's cell as it was.", "The energies of the metals with a U, and of O₂, F₂ and Cl₂, each have a shift that is fitted to measured formation enthalpies.", "A label such as P1 counts that element's sites, in the structure's order.", "Our list of phases has no other structure of this formula, so none was compared.", "r²SCAN can make the volume of a compound of divalent Eu 5% too small.", "r²SCAN+U can choose the wrong magnetic order, or give one to a crystal that really has none."], "caution": "Some of these results are doubtful; see the notes after them.", "values": {"formation_energy_eV_per_atom": -2.608, "energy_above_hull_meV_per_atom": 15, "band_gap_eV": 0.1, "gap_is_direct": false, "least_direct_gap_eV": 0.12, "density_g_per_cm3": 4.92, "volume_Å3_per_atom": 11.8, "magnetic_order": "ferrimagnetic", "kind_of_order_is_decided_in_this_method": false, "net_moment_μB_per_formula_unit": 4.0, "dimensions_of_bonding": 3, "is_polar": false, "nearest_neighbours_Å": {"P–O": 1.5, "Co–O": 2.05, "Eu–O": 2.49}, "neighbours": {"Eu": "9 O at 2.49 to 2.87 Å [2 more O at 3.45 to 3.48 Å]", "Co": "6 O (5 at 2.05 to 2.19 and 1 at 2.69 Å) [CoO₆ octahedron, uneven bonds, angles 73 to 104°; 2 more O at 3.14 to 3.15 Å]", "P1 and P2": "4 O at 1.50 to 1.61 Å", "O1": "1 P at 1.55 Å, 2 Co at 2.15 and 2.19 Å and 1 Eu at 2.75 Å", "O2": "1 P at 1.53 Å, 1 Co at 2.08 Å (P–O–Co 124°) and 2 Eu at 2.52 and 2.81 Å", "O3": "1 P at 1.50 Å, 1 Eu at 2.49 Å and 1 Co at 2.69 Å", "O4": "2 P at 1.60 and 1.61 Å (129° apart)", "O5": "1 P at 1.52 Å and 3 Eu (1 at 2.52, 1 at 2.78 and 1 at 2.87 Å)", "O6 and O7": "1 P at 1.52 to 1.53 Å, 1 Co at 2.05 to 2.06 Å (P–O–Co 123 to 124°) and 1 Eu at 2.61 to 2.64 Å"}, "shortest_distances_of_other_pairs_Å": {"Co–Co": 3.18, "Eu–Co": 3.64, "Eu–Eu": 3.99}, "lowest_mixture_of_other_formulas": [{"formula": "Eu2P3O10", "space_group": "Cm", "share_of_atoms": 0.682, "formation_energy_eV_per_atom": -2.962, "structure_is_by_analogy": true}, {"formula": "Co3(PO4)2", "space_group": "P2_1/c", "share_of_atoms": 0.295, "formation_energy_eV_per_atom": -2.041, "structure_is_from": "the Materials Project"}, {"formula": "Co", "share_of_atoms": 0.023}], "energy_above_that_mixture_meV_per_atom": 15}, "structure": {"cell": {"a": 5.357, "b": 6.91, "c": 7.231, "alpha": 102.09, "beta": 91.19, "gamma": 96.9}, "sites": [["Eu", "2i", 0.2035, 0.2733, 0.4358], ["Co", "2i", 0.1835, 0.1357, 0.8952], ["P", "2i", 0.2923, 0.6737, 0.8951], ["P", "2i", 0.3128, 0.7724, 0.3054], ["O", "2i", 0.0983, 0.8226, 0.8903], ["O", "2i", 0.0987, 0.902, 0.3157], ["O", "2i", 0.2188, 0.4747, 0.7655], ["O", "2i", 0.2796, 0.6235, 0.1026], ["O", "2i", 0.2888, 0.6431, 0.4511], ["O", "2i", 0.4283, 0.1074, 0.6806], ["O", "2i", 0.4402, 0.2285, 0.1213]], "relaxed_in": "r²SCAN+U (U = 2.3 eV on Co)", "before_relaxation": {"source": "a guess, made by putting other elements into another crystal's structure, and relaxing or resizing it with learned potentials", "space_group": "P-1", "cell": {"a": 5.263, "b": 7.201, "c": 7.269, "alpha": 103.54, "beta": 92.25, "gamma": 94.68}, "sites": [["Eu", "2i", 0.1975, 0.2791, 0.4379], ["Co", "2i", 0.1924, 0.1197, 0.8999], ["P", "2i", 0.2895, 0.6809, 0.8844], ["P", "2i", 0.3115, 0.7703, 0.2964], ["O", "2i", 0.0974, 0.8343, 0.8864], ["O", "2i", 0.0999, 0.9041, 0.3106], ["O", "2i", 0.2014, 0.4998, 0.7432], ["O", "2i", 0.2782, 0.6294, 0.0886], ["O", "2i", 0.2916, 0.6447, 0.4367], ["O", "2i", 0.4226, 0.1227, 0.6853], ["O", "2i", 0.4379, 0.2347, 0.1301]]}}, "notes_on_the_results": {"notes": ["Through its 9 O, Eu shares a face with 1 Co, edges with 3 Eu, 2 Co and 2 P, and corners with 2 Eu and 5 P. Through its 6 O, Co shares a face with 1 Eu, edges with 2 Eu and 1 Co, and corners with 6 P. Through its 4 O, P1 shares corners with 3 Eu, 4 Co and 1 P (P–O–P 129°). Through its 4 O, P2 shares edges with 2 Eu, and corners with 2 Eu, 2 Co and 1 P (P–O–P 129°).", "The formation energy is relative to distorted bcc Eu (antiferromagnetic in r²SCAN), Co's fitted energy, black P (measured enthalpies usually start from red P or else from white P, which lies higher) and O₂'s fitted energy.", "The lowest calculated mixture of competing phases rests on the fitted energy of Co, with which that metal's compounds are usually off by 0.1 eV for each of its atoms, and seldom by over 0.3. Alloys and other metal-rich compounds of Co are left out in r²SCAN+U, and one of them might lower the mixture.", "Going by its formulas, the lowest mixture of competing phases holds more trivalent Eu than the crystal does. r²SCAN binds that ion too weakly, and so puts the crystal too low against that mixture.", "The magnetic order is undecided, since the lowest states are too close to rank with confidence.", "Occupations of the d shells' natural orbitals, out of 1 for each spin, with U = 2.3 eV on Co: Co, majority 1.00 × 3, 0.99 × 2 and minority 1.00, 0.99, 0.17, 0.10, 0.06.", "The electrons with a U may settle in several states, and this is the lowest that a search found in this cell.", "The band gap is indirect, from the zone-boundary point k = (0.5, 0, 0) to the zone-boundary point k = (0, 0.5, −0.5). Both edges of the gap belong to the majority spin. The least direct gap within one spin lies at the zone-boundary point k = (0, 0.5, −0.5). r²SCAN puts europium's filled 4f states too high, so the real gap may be much wider than r²SCAN's. Here k is in the reciprocal axes of the conventional cell."]}, "run_times": {"relaxation_and_ground_state": ["The learned potential PET-OMat, first guess at the structure, which DFT may not use (22 atoms): 10 s on 4 vCPUs (AMD EPYC).", "r²SCAN+U single point, 47 runs (spin-polarised): from 9 s (22 atoms, 48 k-points) to 7.9 min (44 atoms, 192 k-points) on 16 vCPUs, summing to 51 min.", "r²SCAN+U single point, 2 runs (22 atoms, 24 k-points, spin-polarised, light settings): 30 to 31 s each on 4 vCPUs (Intel Xeon).", "r²SCAN+U search for the lowest filling of the orbitals, 2 runs (22 atoms, 12 k-points, spin-polarised, light settings): 76 s to 13 min each on 4 vCPUs (Intel Xeon).", "r²SCAN+U relaxation, 3 runs (spin-polarised): from 3.2 min (22 atoms, 160 k-points, 8 steps) to 18 min (44 atoms, 192 k-points, 9 steps) on 16 vCPUs (Intel Xeon), summing to 26 min.", "r²SCAN+U single point with band energies, 2 runs (22 atoms, 384 k-points, spin-polarised): 77 s (bands at 60 k-points) and 2.4 min (bands at 246 k-points) on 16 vCPUs (Intel Xeon).", "Together these used 23 vCPU-hours."]}}